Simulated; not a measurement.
{"formula": "K2CdSnBr6", "space_group": "R3", "property": "relaxed structure and formation energy", "method": {"name": "r²SCAN+rVV10", "program": "dft"}, "notes": ["A learned potential took the relaxation's first steps, and DFT finished it. No distortion of lower symmetry was looked for, except any that an order of spins or orbitals brings, so the crystal may be unstable against one.", "The values with spin–orbit coupling rest on a further run, with no atom moved. All the others leave it out.", "The hull is built from a list of measured and predicted phases of these elements, in the same method. Most of those were relaxed by a learned potential and then loosely by DFT, which in a few left the potential's cell as it was.", "A label such as K1 counts that element's sites, in the structure's order.", "The formation energy is relative to bcc K, hcp Cd, grey Sn and solid Br₂.", "Our list of phases has no other structure of this formula, so none was compared.", "The gap of a halide in r²SCAN+rVV10 is typically 25 to 35% too narrow, by our tests."], "structure": {"cell": {"a": 7.816, "c": 19.053}, "sites": [["K", "3a", 0, 0, 0], ["K", "3a", 0, 0, 0.4989], ["Cd", "3a", 0, 0, 0.7222], ["Sn", "3a", 0, 0, 0.2229], ["Br", "9b", 0.0052, 0.4097, 0.4646], ["Br", "9b", 0.0829, 0.7302, 0.3011]], "relaxed_in": "r²SCAN+rVV10", "before_relaxation": {"source": "a calculated one from the Alexandria database", "space_group": "R3", "cell": {"a": 7.899, "c": 19.795}, "sites": [["K", "3a", 0, 0, 0], ["K", "3a", 0, 0, 0.4986], ["Cd", "3a", 0, 0, 0.7183], ["Sn", "3a", 0, 0, 0.2187], ["Br", "9b", 0.003, 0.4089, 0.4588], ["Br", "9b", 0.0839, 0.7328, 0.2962]]}}, "values": {"formation_energy_eV_per_atom": -1.332, "energy_above_hull_meV_per_atom": 47, "cohesive_energy_eV_per_atom": 2.88, "band_gap_eV": 2.09, "gap_is_direct": false, "least_direct_gap_eV": 2.59, "density_g_per_cm3": 3.9, "volume_Å3_per_atom": 33.6, "magnetic_order": "none", "formation_energy_with_spin_orbit_eV_per_atom": -1.325, "band_gap_with_spin_orbit_eV": 2.06, "least_direct_gap_with_spin_orbit_eV": 2.55, "dimensions_of_bonding": 3, "is_polar": true, "nearest_neighbours_Å": {"Cd–Br": 2.75, "Sn–Br": 2.91, "K–Br": 3.24}, "neighbours": {"K1": "6 Br (3 at 3.24 and 3 at 3.47 Å)", "K2": "6 Br (3 at 3.25 and 3 at 3.42 Å)", "Cd": "6 Br (3 at 2.75 and 3 at 2.80 Å) [CdBr₆ octahedron, angles 88 to 95°]", "Sn": "6 Br (3 at 2.91 and 3 at 2.97 Å) [SnBr₆ octahedron, angles 87 to 96°]", "Br1": "1 Cd at 2.75 Å, 1 Sn at 2.97 Å and 2 K at 3.25 and 3.47 Å", "Br2": "1 Cd at 2.80 Å, 1 Sn at 2.91 Å and 2 K at 3.24 and 3.42 Å"}, "lowest_mixture_of_other_formulas": [{"formula": "KCdBr3", "space_group": "Pnma", "share_of_atoms": 0.417, "formation_energy_eV_per_atom": -1.446, "structure_is_by_analogy": true}, {"formula": "KSn2Br5", "space_group": "I4/mcm", "share_of_atoms": 0.4, "formation_energy_eV_per_atom": -1.143, "structure_is_from": "the Materials Project"}, {"formula": "K4CdBr6", "space_group": "R-3c", "share_of_atoms": 0.183, "formation_energy_eV_per_atom": -1.738, "structure_is_by_analogy": true}], "energy_above_that_mixture_meV_per_atom": 47}, "notes_on_the_results": {"notes": ["Through its 6 Br, Cd shares corners with 6 Sn. Through its 6 Br, Sn shares corners with 6 Cd. That count leaves out K.", "No moments survive from a start with parallel spins.", "The band gap is indirect, from the zone-boundary point k = (0, 0.5, 1) to the zone-boundary point k = (0.5, 0, 0.5). The least direct gap lies at the zone-boundary point k = (0.5, 0, 0.5). Here k is in the reciprocal axes of the conventional cell."], "on_the_method": {"known_error": "On compounds with a large volume per atom in our tests, it missed measured formation enthalpies by 0.06 eV per atom and volumes by 1.7% on average. Its competing phases and elements may have used any of our builds. Put on one zero, their energies agreed within 0.13 meV per atom in nine of ten, but about one magnetic run in fifty ended in another state."}}, "run_times": {"relaxation_and_ground_state": ["The learned potential PET-MAD, first guess at the structure, which DFT may not use (10 atoms): 11 s on 4 vCPUs (AMD EPYC).", "r²SCAN+rVV10 single point, 3 runs (10 atoms): from 7 s (16 k-points) to 24 s (5×5×5 k-mesh) on 4 vCPUs (Intel Xeon), summing to 50 s.", "r²SCAN+rVV10 relaxation (10 atoms, 3×3×3 k-mesh, 6 steps): 16 s on 4 vCPUs (Intel Xeon).", "r²SCAN+rVV10 single point with band energies, 2 runs (10 atoms, 3×3×3 k-mesh): 10 s (bands at 48 k-points) and 10 s (bands at 45 k-points) on 16 vCPUs (Intel Xeon).", "r²SCAN+rVV10+SOC single point with band energies (10 atoms, 16 k-points, bands at 9 k-points): 15 s on 16 vCPUs (Intel Xeon).", "Together these used 14 vCPU-minutes."]}}